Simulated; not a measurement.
{"formula": "CdS", "space_group": "P6_3mc", "property": "Seebeck coefficient against doping and temperature", "of": {"carriers": "electrons"}, "method": {"name": "Boltzmann equation at a constant relaxation time, on HSE06's bands with spin–orbit coupling, as our own script fitted them to its levels and r²SCAN's", "program": "The DFT code and BoltzTraP2 26.3.1", "known_error": "In our only tests with gaps over 1 eV in r²SCAN, on three oxides and TiCoSb, whose gaps reach 2.2 eV, it fell short of all 14 measured coefficients, typically by a third. Our checks add no k-points between the lines that a note describes, so a value can occasionally be off by several times what they show, above all where many bands cross near an edge, as in a supercell."}, "notes": ["Each mass is that of one parabolic band with as many electrons and the same conductivity or Seebeck coefficient.", "The values without an axis are for grains of all orientations side by side.", "While one sign of carrier conducts, the coefficient depends on how the relaxation time changes with energy, and not on its length. The second set of values has scattering in proportion to the density of states, which in doped crystals missed measurements by more, nearly always falling short, and sometimes had the wrong sign.", "The highest power factor is sought among the dopings of 10¹⁷ to 10²¹ per cm³ that give the coefficient the carriers' own sign, and leave the Fermi level within 0.5 eV of the gap.", "Doping only moves the Fermi level in the static crystal's bands, which is crude at 10²¹ per cm³. Phonon drag and polarons are left out, and whether the crystal can be so doped or so heated isn't calculated.", "The remaining notes are on the crystal's structure and ground state.", "A crystal with this formula and space group has been made, but this one began from another, predicted structure, and needn't have the same arrangement of atoms.", "The gap in r²SCAN+rVV10 is typically 20 to 30% too narrow, by our tests."], "structure": {"cell": {"a": 4.139, "c": 20.245}, "sites": [["Cd", "2a", 0, 0, 0], ["Cd", "2b", "1/3", "2/3", 0.1665], ["Cd", "2b", "1/3", "2/3", 0.8332], ["S", "2a", 0, 0, 0.1252], ["S", "2b", "1/3", "2/3", 0.2917], ["S", "2b", "1/3", "2/3", 0.9584]], "relaxed_in": "r²SCAN+rVV10", "starting_structure": "a calculated one from the Alexandria database"}, "values": {"net_doping_per_cm3": [1e+18, 1e+19, 1e+20, 1e+21], "seebeck_coefficient_microvolt_per_K": {"300 K": [-270, -105, -27, null], "600 K": [-361, -176, -54, null], "900 K": [-416, -226, -80, null]}, "seebeck_coefficient_with_scattering_by_density_of_states_microvolt_per_K": {"300 K": [-224, null, -10, null], "600 K": [-309, -129, -23, null], "900 K": [-360, -172, -37, null]}, "seebeck_coefficient_by_axis_microvolt_per_K": {"a": {"300 K": [-270, -105, -27, null], "600 K": [-361, -176, -55, null], "900 K": [-416, -226, -81, null]}, "c": {"300 K": [null, null, null, null], "600 K": [-361, -176, null, null], "900 K": [-416, -226, null, null]}}, "conductivity_over_relaxation_time_1e18_per_ohm_m_s": {"300 K": [0.16, 1.5, 12, null], "600 K": [0.15, 1.4, 12, null], "900 K": [0.14, 1.3, 11, null]}, "conductivity_over_relaxation_time_by_axis_1e18_per_ohm_m_s": {"a": {"300 K": [0.15, 1.5, 12, null], "600 K": [0.15, 1.4, 11, null], "900 K": [0.14, 1.3, 11, null]}, "c": {"300 K": [null, 1.5, null, null], "600 K": [0.15, 1.4, null, null], "900 K": [0.14, 1.4, null, null]}}, "fermi_level_above_the_conduction_band_bottom_eV": {"300 K": [-0.01, 0.09, 0.38, null], "600 K": [-0.08, 0.06, 0.38, null], "900 K": [-0.18, 0.02, 0.36, null]}, "conductivity_mass_in_electron_masses": {"300 K": [0.18, 0.19, 0.24, null], "600 K": [0.19, 0.2, 0.24, null], "900 K": [0.2, 0.21, 0.25, null]}, "seebeck_mass_in_electron_masses": {"300 K": [0.17, 0.18, 0.2, null], "600 K": [0.18, 0.18, 0.2, null], "900 K": [0.18, 0.18, 0.2, null]}, "highest_power_factor_over_relaxation_time_1e10_W_per_m_K2_s": {"300 K": 1.7, "600 K": null, "900 K": 8.3}, "doping_at_that_power_factor_per_cm3": {"300 K": 6e+18, "600 K": null, "900 K": 4e+19}, "seebeck_coefficient_at_that_power_factor_microvolt_per_K": {"300 K": -135, "600 K": null, "900 K": -136}, "gap_of_these_bands_eV": 2.15}, "ground_state": {"method": "r²SCAN+rVV10", "program": "dft", "energy_above_hull_meV_per_atom": 0, "magnetic_order": "none"}, "notes_on_the_results": {"notes": ["The bands are r²SCAN's, corrected by a fit to HSE06's own levels at 34 k-points. Near the edges the fit misses a point that is left out of it by about 4 meV, on average.", "The bands have a gap of 2.15 eV, against a gap of 1.59 eV in r²SCAN with spin–orbit coupling.", "The sums count the calculated bands' states within 1.2 eV of the band edges, with BoltzTraP2's limit on the Fermi function's argument (fd._FD_XMAX) set to 60. For the second set, our script finds the mean squared velocity at each energy in bins of 0.005 meV, on up to eight randomly shifted k-meshes.", "BoltzTraP2 interpolated the bands from 152 k-points that symmetry leaves distinct, and misses further points near the edges by about 2 meV. The crystal's lattice planes lie up to 20.2 Å apart, so each k-point near a band edge was put on a line of 16 across the zone, at right angles to those planes. As a check, the sums were repeated with lines of half as many, and with a Fourier series that is smoother from one line to the next, each time with other random shifts. That changes the given tables of Seebeck coefficients and conductivities by 4% or less, with a coefficient's size taken as at least 86 μV/K and at most 500. Any that it changes by over 5%, or doesn't give, is null, as is an axis's coefficient wherever its conductivity is. So is any mass or power factor that rests on one, or itself changes by over 10%, or whose best doping isn't settled.", "A Seebeck coefficient is also null where the Fermi level would lie over 0.5 eV beyond the gap, which wasn't calculated."]}, "run_times": {"this_property": ["r²SCAN single point, 2 runs (12 atoms): 14 s (72 k-points) and 17 s (162 k-points) on 4 vCPUs (Intel Xeon).", "r²SCAN single point with band energies, 2 runs (12 atoms, 72 k-points): 14 s (bands at 3 k-points) and 25 s (bands at 32 k-points) on 4 vCPUs (Intel Xeon).", "r²SCAN+SOC single point with band energies, 4 runs (12 atoms, 72 k-points): from 15 s (bands at 4 k-points) to 27 s (bands at 31 k-points) on 16 vCPUs (AMD EPYC), summing to 84 s.", "Gaussian-process model of a hybrid's correction to the bands, 3 runs: 1 to 2 s each on 4 vCPUs (AMD EPYC), summing to 5 s.", "HSE06+SOC single point with band energies, 3 runs (12 atoms, 16 k-points, light settings): from 2.4 min (bands at 9 k-points) to 2.5 min (bands at 12 k-points) on 32 vCPUs (AMD EPYC), summing to 7.4 min.", "r²SCAN+SOC single point with band energies, 2 runs (12 atoms, 72 k-points): 1.8 min (bands at 54 k-points) and 1.8 min (bands at 55 k-points) on 16 vCPUs (Intel Xeon).", "BoltzTraP2, band interpolation and Boltzmann transport, 3 runs (12 atoms, 32 bands): from 29 s (88 irreducible k-points) to 64 s (152 irreducible k-points) on 4 vCPUs (Intel Xeon), summing to 2.6 min.", "Together these used 5.5 vCPU-hours."]}}